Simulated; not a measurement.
{"title": "GaCl₃(g) → GaCl₂* + Cl*, at an adatom and the nearest rest atom (bare Ge and bare Ge) on Ge(111)-2×2 with adatoms", "sort": "dissociative adsorption", "process": "epitaxy on Ge from the vapour, or its doping, pretreatment or contamination", "equation": "GaCl₃(g) → GaCl₂* + Cl*", "surface": "Ge(111)-2×2 with adatoms: one adatom over a second-layer atom (the T4 site) and one rest atom in each 2×2 unit, as a model of the clean face's larger reconstruction. It is clean. The site is an adatom and the nearest rest atom (Ge and Ge), which are bare. In the equation, * marks a group on the surface.", "molecules": ["gallium trichloride"], "series": [{"series": "dissociative adsorption, as the reaction changes (crystal: Ge; face: (111)-2×2 with adatoms; cover of the other sites: none; at an adatom and the nearest rest atom (bare Ge and bare Ge))", "what_changes": "the reaction", "here": "GaCl₃(g) → GaCl₂* + Cl*"}, {"series": "dissociative adsorption, as the crystal changes (reaction: GaCl₃(g) → GaCl₂* + Cl*; face: (111)-2×2 with adatoms; cover of the other sites: none; site: an adatom and the nearest rest atom)", "what_changes": "the crystal", "here": "Ge, at an adatom and the nearest rest atom (bare Ge and bare Ge)"}], "method": {"slab": "The slab has 8 atomic layers, and was built at the bulk's r²SCAN+rVV10 lattice constants. Its lowest two layers are held, as is the underside's ending of H. The top's reconstruction and cover were chosen, and weren't tested against others. For this record DFT relaxed all but the 36 held atoms of the slab's 111 (Ge₉₉H₁₂), in a periodic cell of 13.86 by 13.86 Å at 60° (1.66 nm²) that is 27.5 Å high.", "dft": "Plane-wave PAW DFT in our DFT code, with a cutoff of 510 eV (around which the plane waves fade out), a 2×2 mesh of k-points shifted from Γ by 0.5 and 0.5 of a step, Gaussian smearing of 0.02 eV and a dipole correction. Each gas is one molecule in a box, at the same cutoff. Structures were converged on r²SCAN+rVV10's own forces, to 0.03 eV/Å unless a doubt says otherwise, by our optimiser, in which a learned potential only chooses the next point. Each energy is then a single point with a search for lower electronic states, magnetic ones included. The values in HSE06-D3(BJ), rev-vdW-DF2 and RPBE are such single points on r²SCAN+rVV10's structures, and not those methods' own minima or saddles. RPBE has no dispersion term, so can put a state that dispersion binds, as it does a large adsorbed molecule, far too high.", "search": "Paths were searched with the potential PET-MAD (PET-MAD-S 1.6, learned from r²SCAN without spin), with D3(BJ) added. From 4 choices of reacting atoms it relaxed 101 poses with the bonds half made, tried to climb from 13 of them to saddles, and drove the bonds from 10 other starts, and found 7 paths, repeats included. The choices were of these sorts: GaCl₂ goes to the Ge adatom and Cl to the Ge rest atom; GaCl₂ goes to the Ge rest atom and Cl to the Ge adatom. One of the lowest paths was then tried in DFT. Each saddle has a negative curvature in DFT, and was followed down on both sides. A lower path, or another reaction altogether, may exist. Any barrier between the gas and the path's start wasn't searched for in DFT.", "zero_point_terms": "They are harmonic, from the vibrations of 15 atoms at and around the reacting bonds, with all the others held. Each is for r²SCAN+rVV10's own states, and needn't suit a method whose value is between others.", "warnings": "The optimiser's points go through the program's interface for dynamics, which can warn of a trajectory's energy whenever the search jumps to an unrelated structure. A real change of electronic state at a given structure shows against its single point, and is then listed as a doubt."}, "known_errors": ["This sort of step missed our check against measurements. Against 3 measured activation energies of hydrides' and HCl's sticking on Si(001) and Ge(001), with zero-point terms added and the lowest of our mechanisms for each, r²SCAN+rVV10 was off by 0.33 eV on average (98% of their mean size), and too low in each. On the same structures the error was 0.26 eV (77%) in HSE06-D3(BJ), 0.21 eV (62%) in rev-vdW-DF2, 0.19 eV (57%) in RPBE. An apparent activation energy of sticking is only a rough measure of the saddle's energy from the gas.", "In 94 random steps of this kind, a second search with two to four times the tries found a path more than 0.1 eV lower, or one with no barrier, in 6, where barriers averaged 1.0 eV. Six slower ones hadn't ended, and neither search can find a mechanism that wasn't among its routes.", "On our structures, mostly of non-metals, VASP's single points repeated 133 of r²SCAN+rVV10's barriers to 0.008 eV on average (1% of their mean size), and 159 reaction energies to 0.012 eV (1%). A finer k-mesh moved such values by under 0.01 eV on average (under 1%), and by 0.17 eV at most.", "Energies are electronic ones, extrapolated to no smearing, with no zero-point, thermal or entropy terms and no spin–orbit coupling. They hold for this slab and coverage, and the slab's size wasn't varied for this case."], "reacting_bonds": {"site_and_mechanism": "GaCl₂ goes to the Ge rest atom and Cl to the Ge adatom", "bonds_to_form": ["Ga112–Ge3", "Cl113–Ge110"], "bonds_to_break": ["Ga112–Cl113"], "bonds_free_to_break_or_stay": ["Ge110–Ge4"]}, "outcome": "One saddle was found on the path.", "values": [{"quantity": "barrier", "definition": "The energy of the saddle less that of the path's start.", "eV": {"r²SCAN+rVV10": 0.39, "HSE06-D3(BJ)": 0.33, "rev-vdW-DF2": 0.37, "RPBE": 0.18}, "agreement": "The slab's 3 methods with dispersion span 0.06 eV, or 15% of r²SCAN+rVV10's value.", "zero_point_term_to_add_eV": {"r²SCAN+rVV10": 0.0}}, {"quantity": "saddle's energy from the gas", "definition": "The energy of the saddle less that of the reactants apart. It's negative where the saddle lies below the gas's level.", "eV": {"r²SCAN+rVV10": -1.45, "HSE06-D3(BJ)": -1.69, "rev-vdW-DF2": -1.25, "RPBE": -0.63}, "agreement": "The slab's 3 methods with dispersion agree on the sign, and span 0.44 eV, or 30% of r²SCAN+rVV10's value. RPBE, without dispersion, has the same sign as r²SCAN+rVV10.", "zero_point_term_to_add_eV": {"r²SCAN+rVV10": 0.02}}, {"quantity": "reverse barrier", "definition": "The energy of the saddle less that of the path's end.", "eV": {"r²SCAN+rVV10": 0.03, "HSE06-D3(BJ)": 0.05, "rev-vdW-DF2": 0.02, "RPBE": 0.09}, "agreement": "The slab's 3 methods with dispersion span 0.03 eV.", "zero_point_term_to_add_eV": {"r²SCAN+rVV10": 0.0}}, {"quantity": "adsorption energy", "definition": "The energy of the path's start less that of the reactants apart. It's negative where the gas binds, before it reacts. Only places near the reacting sites were searched.", "eV": {"r²SCAN+rVV10": -1.83, "HSE06-D3(BJ)": -2.02, "rev-vdW-DF2": -1.62, "RPBE": -0.81}, "agreement": "The slab's 3 methods with dispersion agree on the sign, and span 0.40 eV, or 22% of r²SCAN+rVV10's value. RPBE, without dispersion, has the same sign as r²SCAN+rVV10.", "zero_point_term_to_add_eV": {"r²SCAN+rVV10": 0.02}}, {"quantity": "reaction energy", "definition": "The energy of the path's end less that of the reactants apart. It's negative where the step releases energy. The product is the minimum in which this path ends, and may not be the lowest.", "eV": {"r²SCAN+rVV10": -1.48, "HSE06-D3(BJ)": -1.75, "rev-vdW-DF2": -1.27, "RPBE": -0.72}, "agreement": "The slab's 3 methods with dispersion agree on the sign, and span 0.48 eV, or 32% of r²SCAN+rVV10's value. RPBE, without dispersion, has the same sign as r²SCAN+rVV10.", "zero_point_term_to_add_eV": {"r²SCAN+rVV10": 0.02}}], "rate_constants": {"about": "log₁₀ of rates in s⁻¹ over one saddle at one site, by harmonic transition-state theory. Each takes its method's energies, and r²SCAN+rVV10's quantum vibrations of the atoms that the zero-point terms cover, with those under 50 cm⁻¹ raised to that. The spread is that of the methods with dispersion. It isn't the whole error, since tunnelling, other paths, anharmonic motion and the other atoms' entropy are left out. None is given where a barrier is too low for the theory, or from a molecule that the method binds by under 3kT. They haven't been checked against measurements, and aren't rates of growth or etching.", "tables": [{"of": "From the path's start over the saddle. The molecule can desorb instead, so this doesn't rank gases by how readily they react.", "rates": [{"celsius": 300, "log10_per_second": {"r²SCAN+rVV10": 9.0, "HSE06-D3(BJ)": 9.5, "rev-vdW-DF2": 9.2, "RPBE": 10.8}, "spread_in_decades": 0.5}, {"celsius": 400, "log10_per_second": {"r²SCAN+rVV10": 9.5, "HSE06-D3(BJ)": 9.9, "rev-vdW-DF2": 9.6, "RPBE": 11.0}, "spread_in_decades": 0.4}, {"celsius": 500, "log10_per_second": {"r²SCAN+rVV10": 9.9, "HSE06-D3(BJ)": 10.3, "rev-vdW-DF2": 10.0, "RPBE": 11.2}, "spread_in_decades": 0.4}]}, {"of": "Backwards from the path's end over the saddle.", "rates": [{"celsius": 300, "log10_per_second": {"r²SCAN+rVV10": null, "HSE06-D3(BJ)": 11.8, "rev-vdW-DF2": null, "RPBE": 11.5}}, {"celsius": 400, "log10_per_second": {"r²SCAN+rVV10": null, "HSE06-D3(BJ)": 11.8, "rev-vdW-DF2": null, "RPBE": 11.6}}, {"celsius": 500, "log10_per_second": {"r²SCAN+rVV10": null, "HSE06-D3(BJ)": 11.9, "rev-vdW-DF2": null, "RPBE": 11.7}}]}]}, "states": {"about": "All of these are r²SCAN+rVV10's, unless a key names another method. An atom's number is its place in the cell, and a bonded neighbour is any atom within about 1.3 times the sum of the covalent radii, which at a saddle can be a mere contact. Energies count from the surface before the step, with any arriving gas far away. An imaginary wavenumber is from DFT's curvature along a direction that the optimiser's model gave, so its size is a lower limit. Bader's charges are left out where their basins were doubtful, and on a slab with covalent bonds between like atoms, where their signs can mislead. Löwdin's are on another scale, and are too positive by the electrons that their orbitals miss, as their mean shows. A slab's gap and edges are those of the whole thin slab at its k-points, surface states and underside included, so they aren't the material's own. Those points omit Γ, so they can overstate even the slab's gap, and serve only to compare states. Where a molecule has no bound empty level, its LUMO is a state of its box. The dipole is the whole cell's, and is positive where its positive end is on top.", "in_order": [{"state": "the surface before the step", "is": "a minimum", "lengths_Å": {"Ge110–Ge4": 2.63}, "bonded_neighbours_Å": {"Ge3": "Ge14 2.48, Ge17 2.48, Ge15 2.48", "Ge4": "Ge16 2.49, Ge13 2.50, Ge18 2.50, Ge110 2.63", "Ge110": "Ge16 2.59, Ge2 2.62, Ge4 2.63, Ge6 2.63"}, "loewdin_charges_e": {"Ge3": -0.09, "Ge4": 0.03, "Ge110": 0.11, "mean of all atoms": 0.03}, "gap_eV": {"r²SCAN+rVV10": 0.6, "HSE06-D3(BJ)": 0.87}, "band_edges_from_the_vacuum_eV": {"r²SCAN+rVV10": {"highest_filled": -4.81, "lowest_empty": -4.21}, "HSE06-D3(BJ)": {"highest_filled": -4.88, "lowest_empty": -4.0}}, "dipole_e_Å": -0.27}, {"state": "the arriving gas", "is": "a molecule of GaCl₃", "lengths_Å": {"Ga112–Cl113": 2.1}, "bonded_neighbours_Å": {"Ga112": "Cl113 2.10, Cl114 2.10, Cl115 2.10", "Cl113": "Ga112 2.10"}, "loewdin_charges_e": {"Ga112": 0.85, "Cl113": -0.21, "mean of all atoms": 0.05}, "homo_lumo_gap_eV": {"r²SCAN+rVV10": 5.66, "HSE06-D3(BJ)": 6.6}}, {"state": "the path's start", "is": "a minimum", "energy_eV": -1.83, "lengths_Å": {"Ga112–Ge3": 2.44, "Cl113–Ge110": 3.16, "Ga112–Cl113": 2.21, "Ge110–Ge4": 2.71}, "bonded_neighbours_Å": {"Ge3": "Ge14 2.43, Ge17 2.43, Ge15 2.43, Ga112 2.44", "Ge4": "Ge16 2.48, Ge13 2.50, Ge18 2.50, Ge110 2.71", "Ge110": "Ge2 2.60, Ge6 2.60, Ge16 2.64, Ge4 2.71", "Ga112": "Cl114 2.21, Cl115 2.21, Cl113 2.21, Ge3 2.44", "Cl113": "Ga112 2.21"}, "loewdin_charges_e": {"Ge3": -0.06, "Ge4": 0.02, "Ge110": 0.2, "Ga112": 0.55, "Cl113": -0.29, "mean of all atoms": 0.03}, "gap_eV": {"r²SCAN+rVV10": 0.6, "HSE06-D3(BJ)": 0.88}, "dipole_e_Å": -1.1}, {"state": "the saddle", "is": "a saddle", "energy_eV": -1.45, "lengths_Å": {"Ga112–Ge3": 2.41, "Cl113–Ge110": 2.23, "Ga112–Cl113": 3.55, "Ge110–Ge4": 2.79}, "angles_deg": {"Cl113–Ga112–Ge3": 109, "Ga112–Cl113–Ge110": 97, "Ge4–Ge110–Cl113": 149}, "imaginary_wavenumber_per_cm": 43, "bonded_neighbours_Å": {"Ge3": "Ga112 2.41, Ge14 2.43, Ge17 2.43, Ge15 2.45", "Ge4": "Ge16 2.47, Ge13 2.52, Ge18 2.52, Ge110 2.79", "Ge110": "Cl113 2.23, Ge2 2.58, Ge6 2.58, Ge4 2.79, Ge16 2.85", "Ga112": "Cl115 2.14, Cl114 2.14, Ge3 2.41", "Cl113": "Ge110 2.23"}, "loewdin_charges_e": {"Ge3": -0.07, "Ge4": 0.02, "Ge110": 0.29, "Ga112": 0.57, "Cl113": -0.24, "mean of all atoms": 0.03}, "gap_eV": {"r²SCAN+rVV10": 0.55, "HSE06-D3(BJ)": 0.82}, "dipole_e_Å": -0.85}, {"state": "the path's end", "is": "a minimum", "energy_eV": -1.48, "lengths_Å": {"Ga112–Ge3": 2.4, "Cl113–Ge110": 2.19, "Ga112–Cl113": 4.54, "Ge110–Ge4": 2.66}, "bonded_neighbours_Å": {"Ge3": "Ga112 2.40, Ge14 2.43, Ge17 2.43, Ge15 2.44", "Ge4": "Ge16 2.47, Ge13 2.51, Ge18 2.52, Ge110 2.66", "Ge110": "Cl113 2.19, Ge2 2.61, Ge6 2.61, Ge4 2.66, Ge16 2.86", "Ga112": "Cl115 2.14, Cl114 2.14, Ge3 2.40", "Cl113": "Ge110 2.19"}, "loewdin_charges_e": {"Ge3": -0.07, "Ge4": 0.01, "Ge110": 0.31, "Ga112": 0.58, "Cl113": -0.24, "mean of all atoms": 0.03}, "gap_eV": {"r²SCAN+rVV10": 0.54, "HSE06-D3(BJ)": 0.81}, "dipole_e_Å": -0.84}]}, "structures": {"about": "Positions in Å of the reacting groups and the atoms that hold them, with the vacuum along +z. The slab is periodic in its plane, so two bonded atoms may be printed a cell apart. The minima and saddles are r²SCAN+rVV10's.", "the path's start": "Ge2 9.32 0.10 18.05; Ge3 5.77 2.00 18.31; Ge4 12.59 2.00 18.07; Ge6 9.32 3.91 18.05; Ge13 13.76 -0.14 17.52; Ge14 6.91 0.04 17.45; Ge15 3.50 2.01 17.45; Ge16 10.42 2.01 16.88; Ge17 6.90 3.97 17.45; Ge18 13.77 4.15 17.52; Ge110 10.30 2.00 19.51; Ga112 5.77 2.00 20.75; Cl113 7.85 2.00 21.51; Cl114 4.74 3.80 21.51; Cl115 4.74 0.21 21.51", "the saddle": "Ge2 9.34 0.16 18.08; Ge3 5.81 2.00 18.18; Ge4 12.49 2.00 18.12; Ge6 9.33 3.85 18.08; Ge13 13.73 -0.11 17.55; Ge14 6.94 -0.01 17.43; Ge15 3.47 2.01 17.46; Ge16 10.39 2.01 16.83; Ge17 6.94 4.02 17.43; Ge18 13.73 4.12 17.55; Ge110 10.17 2.01 19.68; Ga112 5.84 2.00 20.59; Cl113 9.22 2.01 21.69; Cl114 5.63 3.81 21.72; Cl115 5.63 0.19 21.72", "the path's end": "Ge2 9.37 0.17 18.11; Ge3 5.79 2.00 18.15; Ge4 12.50 2.00 18.11; Ge6 9.37 3.84 18.11; Ge13 13.73 -0.11 17.54; Ge14 6.96 -0.01 17.45; Ge15 3.46 2.01 17.44; Ge16 10.39 2.01 16.82; Ge17 6.96 4.02 17.45; Ge18 13.73 4.12 17.54; Ge110 10.36 2.01 19.68; Ga112 5.77 2.00 20.55; Cl113 10.12 2.01 21.86; Cl114 5.69 3.80 21.71; Cl115 5.70 0.20 21.71"}, "run_times": ["relaxations with the learned potential PET-MAD and D3(BJ) (111 atoms): 57 s on 8 vCPUs (AMD EPYC).", "search for the step's paths with the learned potential PET-MAD and D3(BJ) (115 atoms): 1,261 s on 16 vCPUs (AMD EPYC).", "r²SCAN+rVV10 relaxation in our DFT code, with the learned potential PET-MAD choosing the steps, 2 runs (111 to 115 atoms): 116 to 445 s each on 16 vCPUs (AMD EPYC, Intel Xeon).", "r²SCAN+rVV10 single point in our DFT code, with a search for lower electronic states, 5 runs (111 to 115 atoms): 327 to 576 s each on 16 vCPUs (AMD EPYC, Intel Xeon).", "r²SCAN+rVV10 relaxation of a molecule in our DFT code, with the learned potential PET-MAD choosing the steps (4 atoms): 15 s on 8 vCPUs (AMD EPYC).", "r²SCAN+rVV10 single point of a molecule in our DFT code, with a search for lower electronic states (4 atoms): 17 s on 8 vCPUs (AMD EPYC).", "r²SCAN+rVV10 search for saddles and their ends in our DFT code, with the learned potential PET-MAD choosing the steps (115 atoms): 881 s on 16 vCPUs (AMD EPYC).", "rev-vdW-DF2 single point of a molecule in our DFT code, with a search for lower electronic states (4 atoms): 13 s on 8 vCPUs (AMD EPYC).", "RPBE single point of a molecule in our DFT code, with a search for lower electronic states (4 atoms): 8 s on 8 vCPUs (AMD EPYC).", "HSE06-D3(BJ) single point of a molecule in our DFT code, with a search for lower electronic states (4 atoms): 15 s on 8 vCPUs (AMD EPYC).", "rev-vdW-DF2 single point in our DFT code, with a search for lower electronic states (111 atoms): 445 s on 16 vCPUs (Intel Xeon).", "RPBE single point in our DFT code, with a search for lower electronic states (111 atoms): 405 s on 16 vCPUs (Intel Xeon).", "HSE06-D3(BJ) single point in our DFT code, with a search for lower electronic states (111 atoms): 1,267 s on 32 vCPUs (Intel Xeon).", "rev-vdW-DF2 single points on 3 structures in our DFT code, with a search for lower electronic states (115 atoms): 675 s on 16 vCPUs (AMD EPYC).", "RPBE single points on 3 structures in our DFT code, with a search for lower electronic states (115 atoms): 902 s on 16 vCPUs (Intel Xeon).", "HSE06-D3(BJ) single points on 3 structures in our DFT code, with a search for lower electronic states (115 atoms): 118 s on one H100.", "r²SCAN+rVV10 force constants by finite differences in our DFT code, 4 runs (111 to 115 atoms): 2,832 to 7,204 s each on 16 vCPUs (AMD EPYC, Intel Xeon).", "r²SCAN+rVV10 force constants by finite differences in our DFT code (4 atoms): 50 s on 8 vCPUs (AMD EPYC)."]}